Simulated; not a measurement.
{"material": "amorphous SiO₂/largely crystalline HfO₂ with an oxide layer of 75% La and 25% Rb", "family": "dipole layers between amorphous silica and largely crystalline hafnia", "design": {"dopant": "Rb", "codopant": "La", "share": 75}, "added_cations_1e14_per_cm2": {"La": 5.44, "Rb": 1.81}, "method": "Learned potentials made this structure. NEP89 quenched the two films, and PET-MAD relaxed them, and then, with every mass set to 25 u, melted the middle of the stack at 5000 K, held it at 3200 K for 4.5 ps, cooled it to 1400 K in 9 ps and then to 100 K, and relaxed it. r²SCAN at 500 eV (PAW, Γ point, dipole correction) then relaxed it for up to 12 steps, towards 0.12 eV/Å. Atoms tagged 0 stayed where the potentials put them, and those tagged 2 moved as one body. The undoped stacks' and crystalline oxides' values were calculated beforehand in the DFT code, with the same PAW files. A threshold shift is the vacuum step of a blank, which is the same stack with a layer of HfO₂, less this stack's.", "check_against_measurements": "This method missed its check: for six elements, differences between mean shifts were 0.32 V off, where 0.25 was allowed and predicting no change gives 0.44. That supports a large change's direction, and not its size. The other quantities are unchecked. No measured shift was compared for Rb.", "limits": "There is no silicon channel, gate metal or fixed charge, and the layer was put at the interface by hand. The potentials have no explicit long-range electrostatics. PET-MAD's energies favour large dipoles more than r²SCAN's do, so it probably exaggerates differences between layers. The slab's free faces can set its gap. The melt's height is fixed by an assumed volume for each oxide, which the added thickness mostly repeats.", "note": "This is one small glass. Its step scatters from glass to glass by 0.6 to 1.2 V, depending on the layer, so only the mean of many is a prediction. A state's shares are as the DFT code divides it among the atoms, and another division would give other shares.", "zero_of_the_shifts": "The blank only adds HfO₂ to HfO₂, which should shift nothing, yet its vacuum step lies 0.26 ± 0.05 V from that of the stack with no layer, for an unknown cause. So the zero of these shifts is unsure by about that much, and those from the blank were mostly more negative than the measured ones.", "threshold_shift_of_all_cells_V": {"mean": -1.153, "standard_error": 0.085, "cells": 126, "mean_from_the_stack_with_no_layer": -0.885}, "r2SCAN": {"vacuum_step_hafnia_less_silica_eV": -1.272, "slab_gap_eV": 4.145, "highest_filled_state_shares": {"O": 0.95, "Si": 0.0, "Hf": 0.03, "La": 0.02, "Rb": 0.0}, "lowest_empty_state_shares": {"O": 0.4, "Si": 0.0, "Hf": 0.6, "La": 0.01, "Rb": 0.0}, "threshold_shift_V": -0.346, "largest_force_left_eV_per_angstrom": 0.118, "dopants": {"La": {"effective_coordination_number": 5.58, "oxygen_bond_angstrom": 2.42, "share_of_its_oxygens_on_Si": 0.54, "share_of_its_oxygens_on_Hf": 0.46}, "Rb": {"effective_coordination_number": 6.72, "oxygen_bond_angstrom": 3.064, "share_of_its_oxygens_on_Si": 0.64, "share_of_its_oxygens_on_Hf": 0.36}}, "Si_O_Si_bridges": 43, "oxygens_on_one_Si": 10, "O_O_bonds": 0}, "structure_from_the_learned_potentials": {"cell_angstrom": [10.5, 10.5, 30.0], "elements": "O O O O O O Si Si O Si Si O Si Si O O O Si O O O O O Si O Si O O O O O O Si O O Si Si Si O Si O O O O Si O O O Si O O Si Si Si O Si O O O Si O Si O O O Si O O O Si O O O Hf O Hf O O Hf O O O O O Hf Hf O O O O O O Hf O Hf O O O O Hf O O O O O O Hf Hf Hf Hf O O Hf O O O Hf Hf O O O Hf O O O Hf Hf Hf O Hf O O O Hf Hf O O Hf O O O O O Hf La O O O O O La La O Rb La O O O O La La Rb", "tags": "010010110101110000001111100001100101110110010101000011100010001111111111211221122212122212112112111122211112121122222122212122222121121112112111111111111111111111", "positions_angstrom": [[6.141, 8.973, 7.608], [1.78, 3.598, 10.594], [9.391, 1.949, 9.367], [10.166, 5.298, 6.561], [1.059, 7.706, 10.076], [6.963, 2.756, 8.72], [8.333, 3.199, 9.498], [0.194, 9.226, 12.922], [1.742, 6.793, 5.789], [4.685, 8.929, 10.749], [8.683, 5.002, 7.168], [8.774, 0.573, 11.511], [4.028, 2.034, 12.913], [4.244, 7.73, 14.697], [5.403, 3.307, 6.762], [3.148, 7.397, 7.966], [1.824, 9.548, 8.291], [3.17, 6.574, 6.562], [3.683, 3.306, 8.74], [4.172, 9.455, 9.357], [5.924, 9.657, 11.484], [5.185, 0.932, 13.312], [8.898, 5.514, 12.205], [3.079, 2.739, 10.189], [5.061, 7.415, 10.49], [0.199, 6.823, 6.312], [8.494, 9.266, 6.884], [4.538, 7.1, 5.833], [6.724, 8.22, 5.312], [4.23, 2.607, 11.395], [1.346, 6.255, 15.702], [7.877, 6.436, 6.946], [0.592, 8.653, 8.878], [2.566, 1.121, 10.215], [10.077, 9.801, 9.361], [9.023, 0.422, 9.876], [9.545, 6.651, 13.119], [5.845, 9.985, 13.072], [7.638, 0.006, 9.122], [7.5, 4.651, 11.979], [4.987, 6.451, 15.368], [3.407, 5.007, 6.813], [8.854, 4.558, 8.741], [0.66, 6.133, 13.191], [5.357, 8.448, 6.251], [3.867, 3.066, 14.103], [4.016, 9.436, 6.593], [5.223, 8.738, 13.884], [8.147, 7.855, 6.102], [7.968, 3.675, 6.482], [6.979, 1.038, 6.774], [7.304, 10.127, 7.595], [2.422, 0.162, 11.522], [5.241, 5.824, 10.218], [7.384, 10.08, 13.581], [4.506, 4.257, 7.729], [0.11, 7.644, 7.714], [5.345, 5.358, 8.642], [6.775, 4.357, 13.348], [3.329, 9.028, 8.041], [9.567, 7.525, 5.334], [6.842, 2.643, 7.11], [8.097, 3.393, 11.09], [8.484, 1.93, 14.084], [3.405, 9.361, 11.685], [8.557, 0.655, 13.147], [3.943, 5.213, 10.885], [3.102, 7.002, 13.672], [6.649, 5.484, 10.897], [1.595, 6.986, 14.314], [9.668, 8.096, 12.354], [1.035, 8.52, 14.116], [10.411, 3.581, 24.686], [3.407, 9.218, 19.465], [0.01, 10.457, 20.984], [10.409, 10.272, 23.16], [5.16, 9.153, 22.873], [6.919, 5.222, 20.978], [5.184, 6.678, 20.501], [5.159, 6.431, 22.674], [5.16, 3.902, 22.864], [6.908, 3.582, 24.683], [3.392, 2.449, 20.794], [8.659, 9.157, 22.868], [5.066, 1.248, 20.564], [6.909, 5.02, 23.154], [10.412, 6.388, 24.626], [10.407, 1.138, 24.637], [8.149, 2.476, 19.236], [1.658, 9.152, 22.869], [10.455, 5.27, 21.023], [3.428, 5.252, 20.942], [1.659, 7.679, 24.258], [3.393, 10.481, 21.07], [3.518, 3.903, 19.287], [8.66, 3.906, 22.872], [7.17, 10.464, 17.017], [1.921, 7.96, 18.827], [8.748, 5.333, 19.035], [6.739, 9.136, 18.53], [5.167, 1.18, 22.676], [8.659, 6.434, 22.671], [3.406, 8.828, 24.688], [6.996, 7.772, 20.297], [8.611, 9.877, 19.272], [8.943, 6.839, 14.585], [6.916, 4.157, 19.015], [1.659, 2.432, 24.262], [8.651, 6.625, 20.599], [5.159, 7.681, 24.26], [6.878, 0.368, 21.049], [10.087, 0.153, 17.155], [10.412, 5.018, 23.154], [3.41, 6.385, 24.63], [1.664, 6.429, 22.672], [10.408, 8.829, 24.685], [3.409, 10.266, 23.16], [0.07, 9.293, 18.68], [6.909, 6.388, 24.629], [6.91, 8.83, 24.686], [8.66, 1.186, 22.677], [1.641, 1.366, 20.524], [1.661, 3.899, 22.868], [10.123, 7.954, 17.304], [3.411, 3.579, 24.685], [3.41, 5.018, 23.155], [8.659, 7.684, 24.256], [5.161, 2.434, 24.259], [3.412, 1.137, 24.629], [8.761, 0.995, 20.534], [1.656, 1.179, 22.679], [5.411, 2.838, 19.379], [10.292, 7.739, 20.246], [6.91, 10.272, 23.161], [0.08, 3.936, 19.281], [10.355, 2.434, 20.614], [4.865, 7.949, 18.773], [8.66, 2.434, 24.263], [5.015, 10.469, 19.014], [10.089, 3.686, 17.352], [6.914, 1.139, 24.637], [1.668, 5.311, 19.01], [1.754, 2.774, 18.983], [1.619, 6.675, 20.52], [1.871, 5.865, 10.946], [3.409, 8.416, 15.873], [7.454, 7.775, 17.323], [3.703, 4.126, 17.255], [3.414, 7.784, 20.902], [2.637, 1.127, 12.831], [9.365, 5.871, 16.719], [8.566, 1.912, 16.781], [0.954, 10.024, 11.758], [0.323, 3.009, 12.89], [8.633, 9.091, 15.826], [7.172, 4.016, 17.034], [5.184, 5.371, 18.988], [1.808, 0.007, 18.975], [9.874, 10.35, 13.758], [3.217, 6.478, 17.238], [5.472, 4.234, 15.273], [2.338, 1.412, 16.449]]}, "structure_after_r2SCAN": {"cell_angstrom": [10.5, 10.5, 30.0], "elements": "O O O O O O Si Si O Si Si O Si Si O O O Si O O O O O Si O Si O O O O O O Si O O Si Si Si O Si O O O O Si O O O Si O O Si Si Si O Si O O O Si O Si O O O Si O O O Si O O O Hf O Hf O O Hf O O O O O Hf Hf O O O O O O Hf O Hf O O O O Hf O O O O O O Hf Hf Hf Hf O O Hf O O O Hf Hf O O O Hf O O O Hf Hf Hf O Hf O O O Hf Hf O O Hf O O O O O Hf La O O O O O La La O Rb La O O O O La La Rb", "tags": "010010110101110000001111100001100101110110010101000011100010001111111111211221122212122212112112111122211112121122222122212122222121121112112111111111111111111111", "positions_angstrom": [[6.141, 8.973, 7.608], [1.963, 3.716, 10.71], [9.391, 1.949, 9.367], [10.166, 5.298, 6.561], [1.095, 7.71, 10.073], [6.963, 2.756, 8.72], [8.337, 3.196, 9.475], [0.294, 9.279, 12.84], [1.742, 6.793, 5.789], [4.671, 8.882, 10.735], [8.683, 5.002, 7.168], [8.81, 0.604, 11.485], [4.205, 1.926, 12.858], [4.381, 7.613, 14.493], [5.403, 3.307, 6.762], [3.148, 7.397, 7.966], [1.824, 9.548, 8.291], [3.17, 6.574, 6.562], [3.683, 3.306, 8.74], [4.172, 9.455, 9.357], [6.039, 9.444, 11.379], [5.312, 0.761, 13.198], [9.098, 5.57, 11.979], [3.185, 2.781, 10.231], [4.716, 7.291, 10.509], [0.199, 6.823, 6.312], [8.494, 9.266, 6.884], [4.538, 7.1, 5.833], [6.724, 8.22, 5.312], [4.397, 2.431, 11.325], [1.558, 6.151, 15.463], [7.877, 6.436, 6.946], [0.592, 8.653, 8.878], [2.561, 1.201, 10.2], [10.077, 9.801, 9.361], [9.031, 0.421, 9.86], [9.716, 6.678, 12.936], [6.018, 9.841, 12.96], [7.638, 0.006, 9.122], [7.636, 4.822, 11.841], [5.063, 6.304, 15.145], [3.407, 5.007, 6.813], [8.854, 4.558, 8.741], [0.827, 6.216, 12.976], [5.357, 8.448, 6.251], [4.188, 2.959, 14.051], [4.016, 9.436, 6.593], [5.434, 8.577, 13.755], [8.147, 7.855, 6.102], [7.968, 3.675, 6.482], [6.979, 1.038, 6.774], [7.304, 10.127, 7.595], [2.486, 0.235, 11.496], [5.342, 5.779, 10.229], [7.539, 9.995, 13.498], [4.506, 4.257, 7.729], [0.11, 7.644, 7.714], [5.345, 5.358, 8.642], [6.966, 4.568, 13.237], [3.329, 9.028, 8.041], [9.567, 7.525, 5.334], [6.842, 2.643, 7.11], [8.059, 3.455, 11.04], [8.513, 1.924, 14.058], [3.478, 9.442, 11.698], [8.634, 0.655, 13.116], [4.27, 4.922, 10.992], [3.224, 7.014, 13.406], [6.845, 5.774, 10.787], [1.754, 7.008, 14.142], [9.718, 8.188, 12.306], [1.143, 8.538, 14.02], [10.875, 3.44, 24.474], [3.842, 9.083, 19.254], [0.469, 10.32, 20.772], [10.873, 10.13, 22.949], [5.623, 9.012, 22.662], [7.387, 5.075, 20.784], [5.614, 6.548, 20.296], [5.623, 6.29, 22.462], [5.624, 3.761, 22.652], [7.371, 3.441, 24.472], [3.848, 2.302, 20.596], [9.123, 9.016, 22.656], [5.515, 1.099, 20.353], [7.373, 4.879, 22.943], [10.876, 6.246, 24.414], [10.871, 0.997, 24.426], [8.548, 2.325, 19.055], [2.122, 9.011, 22.657], [10.911, 5.126, 20.823], [3.884, 5.116, 20.742], [2.122, 7.538, 24.046], [3.852, 10.339, 20.858], [3.989, 3.766, 19.11], [9.124, 3.766, 22.66], [7.574, 10.313, 16.86], [2.33, 7.837, 18.652], [9.204, 5.19, 18.862], [7.149, 8.984, 18.363], [5.631, 1.04, 22.465], [9.123, 6.293, 22.46], [3.87, 8.686, 24.476], [7.436, 7.627, 20.115], [9.048, 9.709, 19.087], [9.16, 6.723, 14.431], [7.358, 4.033, 18.866], [2.123, 2.292, 24.051], [9.104, 6.5, 20.406], [5.622, 7.54, 24.049], [7.324, 0.213, 20.837], [10.492, 0.015, 16.98], [10.875, 4.877, 22.943], [3.874, 6.244, 24.418], [2.128, 6.288, 22.46], [10.871, 8.688, 24.473], [3.873, 10.125, 22.948], [0.503, 9.163, 18.48], [7.372, 6.247, 24.417], [7.374, 8.689, 24.475], [9.124, 1.045, 22.465], [2.091, 1.23, 20.307], [2.125, 3.758, 22.656], [10.492, 7.789, 17.174], [3.874, 3.438, 24.473], [3.874, 4.876, 22.943], [9.122, 7.543, 24.045], [5.625, 2.293, 24.047], [3.876, 0.996, 24.417], [9.206, 0.836, 20.327], [2.119, 1.038, 22.468], [5.856, 2.696, 19.185], [10.739, 7.613, 20.101], [7.373, 10.131, 22.95], [0.534, 3.806, 19.07], [10.79, 2.282, 20.369], [5.297, 7.808, 18.581], [9.124, 2.292, 24.052], [5.448, 10.336, 18.802], [10.524, 3.547, 17.147], [7.378, 0.998, 24.425], [2.101, 5.192, 18.824], [2.214, 2.66, 18.8], [2.046, 6.552, 20.336], [2.275, 5.999, 10.933], [3.512, 8.293, 15.646], [7.832, 7.614, 17.156], [4.102, 4.028, 17.082], [3.849, 7.653, 20.701], [2.726, 1.159, 12.832], [9.636, 5.704, 16.537], [8.923, 1.782, 16.646], [1.025, 10.079, 11.672], [0.321, 3.08, 12.718], [9.032, 8.958, 15.688], [7.616, 3.952, 16.873], [5.64, 5.224, 18.812], [2.26, -0.112, 18.76], [10.016, 10.428, 13.693], [3.413, 6.327, 17.019], [5.799, 4.132, 15.17], [2.599, 1.388, 16.21]]}, "run_times": ["melt and quench of 2 cells with the learned potential PET-MAD, 64 runs (162 atoms): 1,971 to 5,144 s each on 4 vCPUs (AMD EPYC, Intel Xeon).", "r²SCAN relaxation, 126 runs (162 atoms): 99 to 1,410 s each on 16 vCPUs (AMD EPYC, Intel Xeon).", "HSE06 single point, 4 runs (162 atoms): 381 to 1,614 s each on 16 vCPUs (AMD EPYC, Intel Xeon)."]}